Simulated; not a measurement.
{"formula": "NiAu2Sn4", "space_group": "R-3m", "property": "orbital make-up of the electronic states", "method": {"name": "r²SCAN, with Löwdin's projections of the states", "program": "our DFT code", "known_error": "In our tests on 61 crystals, our DFT code and VASP agreed within 0.05 eV on a centre and 1 point on a share nine times in ten, but another choice of orbitals often changes a share by 10 to 60% of itself, and typically moves a centre by 0.1 eV, or by 0.3 for an early metal's d and 0.7 for a metal's p."}, "notes": ["Our DFT code projects the states on free atoms' orbitals, made orthogonal by Löwdin's method, and our own script averages over energy, so counts and shares are approximate.", "A shell's centre is the mean energy of the middle 80% of its filled states, over all its element's atoms, and its marks are the means around their 10% and 90% points. Its count includes its share of the bonds, so a formally empty shell has one too.", "Energies are from the Fermi level, and states are counted down to −12 eV, or −17 for Sn 5s and Sn 5p. A shell may have gaps between its marks, so its centre is a mean and needn't be a level. Weight in a distant band can pull a mark far out, and the centre too.", "Densities of states are of both spins, and are converged to about 5%, except beside narrow peaks and in dips. Those at the Fermi level are averaged over about 0.1 eV, so beside a steep edge they take in its tail.", "The rest of the states lies in shells that aren't named, such as most elements' outer s, or in no orbital, as between the atoms. Most metals' empty p shells aren't projected on, so their neighbours' counts and shares take in part of that weight.", "These states are calculated without spin–orbit coupling, which would split Au 5d and Sn 5p.", "The remaining notes are on the crystal's structure and ground state.", "r²SCAN puts grey tin, the reference for Sn, about 0.1 eV per atom too far below white tin, the metal (against the real difference in Mehl et al., arXiv:2010.07168). So a metal's formation energy can be about 0.1 eV too high for each Sn atom, as our fit to measured intermetallics also finds, with a wide scatter. That changes its energy above the hull only where elemental Sn is a competing phase."], "structure": {"cell": {"a": 4.374, "c": 27.853}, "sites": [["Ni", "3a", 0, 0, 0], ["Au", "6c", 0, 0, 0.0928], ["Sn", "6c", 0, 0, 0.2003], ["Sn", "6c", 0, 0, 0.3697]], "relaxed_in": "r²SCAN", "starting_structure": "a calculated one from the Alexandria database"}, "values": {"filled_shells": {"Ni 3d": {"electrons_per_atom": 8.9, "centre_eV": -1.86, "lower_mark_eV": -3.3, "upper_mark_eV": -1.0}, "Au 5d": {"electrons_per_atom": 9.6, "centre_eV": -5.42, "lower_mark_eV": -6.5, "upper_mark_eV": -3.9}, "Sn 5s": {"electrons_per_atom": 1.6, "centre_eV": -7.29, "lower_mark_eV": -10.2, "upper_mark_eV": -2.0}, "Sn 5p": {"electrons_per_atom": 2.6, "centre_eV": -3.68, "lower_mark_eV": -7.9, "upper_mark_eV": -0.7}}, "states_at_the_fermi_level_per_eV_per_atom": 0.45, "mean_states_per_eV_per_atom_in_ranges_from_the_fermi_level": {"−1.5 to 0 eV": 0.53, "−0.3 to 0 eV": 0.42, "0 to 0.3 eV": 0.44, "0 to 1.5 eV": 0.4}, "shares_at_the_fermi_level_percent": {"Sn 5p": 49, "Ni 3d": 22, "Sn 5s": 14, "Au 5d": 8, "the rest": 8}, "states_at_the_fermi_level_per_eV_per_atom_of_its_element": {"Ni 3d": 0.68, "Au 5d": 0.13, "Sn 5s": 0.11, "Sn 5p": 0.38}}, "ground_state": {"method": "r²SCAN", "program": "our DFT code", "energy_above_hull_meV_per_atom": 61, "magnetic_order": "none"}, "notes_on_the_results": {"notes": ["Within 1.5 eV of the Fermi level the density of states, per eV and atom and averaged over about 0.1 eV, is highest (1.41) at the lower end of that range. Within 1.5 eV of the Fermi level it is lowest (0.33) at +1.00 eV.", "The remaining notes are on the crystal's structure and ground state.", "The crystal's relaxation began in space group C2/m with 7 atoms in the primitive cell, and ended within 0.03 Å of the higher symmetry of space group R-3m.", "Another structure of this formula, one from Alexandria in space group C2/m, lies 53 meV per atom below the crystal."]}, "run_times": {"this_property": ["Our DFT code, r²SCAN single point with density of states (7 atoms, 400 k-points, 2,268-point k-mesh for the density of states): 30 s on 16 vCPUs (AMD EPYC)."]}}